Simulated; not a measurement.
{"formula": "Y2Co3NiAs4", "space_group": "P-4m2", "property": "magnetic ground state among collinear orders", "method": {"name": "r²SCAN", "program": "dft", "known_error": "On metals of V to Ni other than oxides and halides in our tests, it told rightly whether a magnet has a net moment or is an antiferromagnet in 82 of 96, made strong magnets' net moments 14% too large on average, and gave moments to 13 of 22 that have no magnetic order. Its competing phases and elements may have used any of our builds. Put on one zero, their energies agreed within 0.13 meV per atom in nine of ten, but about one magnetic run in fifty ended in another state."}, "notes": ["The moments are spins alone, and a site's is that within a sphere whose radius is about 0.4 of its atom's shortest bond.", "A label such as Co1 counts that element's sites, in the structure's order.", "r²SCAN puts the magnetic metals Cr, Fe and Co too low in energy beside many of their compounds, so one that has been made can seem unstable, most of all where that element is among its competing phases.", "Plain r²SCAN's moments in the antiferromagnetic metals that we tested were about right where the measured ones are large, but 1 to 2 μB too high where those are about 2 μB or less. Plain r²SCAN also gives moments, small or large, to many metals that have no magnetic order."], "caution": "Some of these results are doubtful; see the notes after them.", "structure": {"cell": {"a": 4.084, "c": 9.35}, "sites": [["Y", "2g", 0, 0.5, 0.2527], ["Co", "1a", 0, 0, 0], ["Co", "2g", 0, 0.5, 0.6134], ["Ni", "1b", 0.5, 0.5, 0], ["As", "1c", 0.5, 0.5, 0.5], ["As", "1d", 0, 0, 0.5], ["As", "2g", 0, 0.5, 0.8612]], "relaxed_in": "r²SCAN", "starting_structure": "a calculated one from the Alexandria database"}, "values": {"magnetic_order": "antiferromagnetic", "kind_of_order_is_decided_in_this_method": false, "net_moment_μB_per_formula_unit": 0.0, "site_moments_μB": {"Co1": [1.33, -1.33], "Co2": [0.04, -0.04], "Ni": [0.29, -0.29]}, "list_of_orders": [{"order": "the ground state's order (spins opposed in none of the Co1–Co1 pairs at 4.08 Å and all at 9.35 Å)", "energy_meV_per_magnetic_atom": -4.1}, {"order": "spins opposed in none of the Co1–Co1 pairs at 4.08 Å and half at 9.35 Å", "energy_meV_per_magnetic_atom": -2.9}, {"order": "parallel spins", "energy_meV_per_magnetic_atom": 0}, {"order": "spins opposed in all of the Co1–Co1 pairs at 4.08 Å and all at 9.35 Å", "energy_meV_per_magnetic_atom": 38}]}, "ground_state": {"method": "r²SCAN", "program": "dft", "energy_above_hull_meV_per_atom": 88}, "notes_on_the_results": {"notes": ["By their coarse meshes of k-points, the list's energies can be several meV off.", "The magnetic order is undecided, since the lowest states are too close to rank with confidence. One of them has a net moment of 1.4 μB per formula unit, and the values are for another. Spins are parallel out to 9.13 Å, and opposed in all of the Co1–Co1 pairs at 9.35 Å and in all at 10.20 Å. The spins form alternating (001) layers, 9.3 Å apart.", "This is the lowest state found from nine collinear starts. The list's distances and energies, per magnetic atom, are from rougher runs with fewer k-points, on the structure relaxed from parallel spins. With the full k-points, and relaxed only where that promised a gain, this state lies 4.0 meV per magnetic atom below parallel spins. Relaxing this order promised next to no gain, so its structure is the one to which the parallel start relaxed. The list leaves out further states, from +42 up. The atoms that count as magnetic here are 1/3 of the Co."]}}